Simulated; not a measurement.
{"formula": "Sr2VO4", "space_group": "Pna2_1", "property": "effective masses", "method": {"name": "r²SCAN+U without spin–orbit coupling or phonons, as the bare bands' conductivity masses, averaged over each edge's carriers at 300 K", "program": "The DFT code and BoltzTraP2 26.3.1"}, "notes": ["A carrier's mass is the harmonic mean over directions.", "The distance to the next band is the least at one k-point, among the states within 0.1 eV of the edge.", "The moments are held in their order, which a real crystal may have lost at 300 K. Another order, even of nearly the same energy, can halve or double a heavy mass.", "Values are capped at 50 mₑ. A heavier mass is only rough, and the interpolation's noise can make it far too light.", "These masses can depend strongly on the U, and with the same U two codes differed by a quarter in one of our tests. Real carriers in such a crystal may hop as small polarons, which are left out.", "Coordinates of k are in the reciprocal axes of the conventional cell.", "The remaining notes are on the crystal's structure and ground state.", "r²SCAN+U can choose the wrong magnetic order, or give one to a crystal that really has none.", "A U can give moments to a compound with one d electron that really has none, as it does the metal SrVO₃, and VO₂, whose ions really pair."], "caution": "Some of these results are doubtful; see the notes after them.", "values": {"electron_mass_mₑ": 12, "electron_masses_by_direction_mₑ": {"along b": 4.7, "along c": 30, "along a": "over 50"}, "electron_density_of_states_mass_mₑ": 7.5, "effective_density_of_conduction_states_at_300_K_per_cm3": 5.1e+20, "conduction_bottom_at": "Γ", "distance_to_the_next_conduction_band_of_its_spin_eV": 0.0, "hole_mass_mₑ": "over 50", "hole_masses_by_direction_mₑ": {"along c": "over 50", "along b": "over 50", "along a": "over 50"}, "hole_density_of_states_mass_mₑ": 21, "effective_density_of_valence_states_at_300_K_per_cm3": 2.5e+21, "valence_top_at": "zone-boundary point k = (0.5, 0.5, 0)", "distance_to_the_next_valence_band_of_its_spin_eV": 0.0}, "structure": {"cell": {"a": 14.03, "b": 5.805, "c": 10.136}, "sites": [["Sr", "4a", 0.0493, 0.2311, 0], ["Sr", "4a", 0.1205, 0.1903, 0.3569], ["Sr", "4a", 0.1301, 0.7292, 0.778], ["Sr", "4a", 0.2049, 0.6919, 0.1333], ["V", "4a", 0.0283, 0.2754, 0.6471], ["V", "4a", 0.2227, 0.6974, 0.4886], ["O", "4a", 0.0273, 0.4695, 0.2174], ["O", "4a", 0.012, 0.0647, 0.7693], ["O", "4a", 0.046, 0.7837, 0.0047], ["O", "4a", 0.1384, 0.3854, 0.5845], ["O", "4a", 0.1222, 0.8641, 0.5362], ["O", "4a", 0.2089, 0.4501, 0.9251], ["O", "4a", 0.1992, 1.14, 0.1315], ["O", "4a", 0.2426, 0.5074, 0.3535]], "relaxed_in": "r²SCAN+U (U = 1 eV on V)", "starting_structure": "a calculated one from the Materials Project"}, "ground_state": {"method": "r²SCAN+U", "program": "dft", "energy_above_hull_meV_per_atom": 8, "magnetic_order": "antiferromagnetic"}, "notes_on_the_results": {"notes": ["Electrons, whose edge lies at Γ: 4.71 mₑ along b, 30.4 along c and 100 along a, with a harmonic mean of 11.8. Their density-of-states mass, with all bands and valleys, is 7.48 mₑ. At the edge's own wavevector, the next band of its spin lies 0.06 eV higher. Among the states within 0.1 eV of the edge, that vertical distance falls to zero.", "The valence band comes within 0.02 eV of its top at Γ too.", "Holes, whose edge lies at the zone-boundary point k = (0.5, 0.5, 0): 55 mₑ along c, 76 along b and over 4600 along a, with a harmonic mean of 95. Their band comes within 0.02 eV of that edge at Γ, where the gap counts as direct. Their density-of-states mass, with all bands and valleys, is 21.4 mₑ. At the edge's own wavevector, the next band of its spin lies 0.06 eV lower. Among the states within 0.1 eV of the edge, that vertical distance falls to zero.", "The gap of these bands, 1.13 eV, is well under HSE06's, 2.73, but HSE06 can overstate the gaps of such compounds, so either may be the nearer.", "A check of the slopes at some points suggests that the interpolation makes the holes about 8% too heavy.", "The remaining notes are on the crystal's structure and ground state.", "The crystal's relaxation moved far from the starting structure.", "Another structure of this formula, a measured one (COD 1008477) in space group I4/mmm, lies 8 meV per atom below the crystal."], "on_the_method": {"known_error": "We have no test on magnets or on bands as narrow as its electrons' and holes', whose masses depend strongly on the functional and the U, and whose real carriers often hop as small polarons."}}, "run_times": {"this_property": ["r²SCAN+U single point with band energies, 5 runs (56 atoms, 48 k-points, spin-polarised): from 92 s (bands at 1 k-point) to 9.1 min (bands at 320 k-points) on 16 vCPUs (AMD EPYC), summing to 28 min.", "BoltzTraP2, band interpolation and Boltzmann transport (56 atoms, 16 bands, 92 irreducible k-points): 4 s on 4 vCPUs (AMD EPYC).", "Together these used 7.3 vCPU-hours."]}}